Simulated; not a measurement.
{"formula": "BaRuO3", "space_group": "P6_3/mmc", "property": "Raman spectrum", "method": {"name": "harmonic modes at Γ, from force constants by displacements in r²SCAN", "program": "The DFT code, with our own scripts for the modes and their symmetries", "known_error": "In our tests on 8 metals, half of 23 measured Raman lines were met within 2.1%, but three were 13 to 15% off."}, "notes": ["The lines' areas aren't calculated.", "Scattering by magnons is left out.", "The k-points can move a metal's low modes far: in our tests a denser mesh raised one by half in one metal, and made a large imaginary one real in another.", "The remaining notes are on the crystal's structure and ground state.", "Without a U, r²SCAN can turn an insulating oxide or halide with moments into a metal.", "r²SCAN can give a metal moments that are too large, or that the real one lacks, and can choose the wrong order."], "caution": "Some of these results are doubtful; see the notes after them.", "values": {"lines_allowed_by_symmetry": 8, "strongest_line_cm-1": null, "strongest_line_percent_of_area": null, "strongest_line_efficiency_1e-9_per_cm_per_sr": null, "total_efficiency_1e-9_per_cm_per_sr": null, "lines": [{"frequency_cm-1": 91, "symmetry": "E2g", "kinetic_energy_and_motion": "Ba 92%"}, {"frequency_cm-1": 194, "symmetry": "E2g", "kinetic_energy_and_motion": "Ru 61%, O 32%"}, {"frequency_cm-1": 231, "symmetry": "A1g", "kinetic_energy_and_motion": "Ru 91%"}, {"frequency_cm-1": 251, "symmetry": "E1g", "kinetic_energy_and_motion": "Ru 93%"}, {"frequency_cm-1": 355, "symmetry": "E2g", "kinetic_energy_and_motion": "O 81%, Ru 19%"}, {"frequency_cm-1": 419, "symmetry": "E1g", "kinetic_energy_and_motion": "O 93%; stretches Ru–O"}, {"frequency_cm-1": 549, "symmetry": "E2g", "kinetic_energy_and_motion": "O 85%, Ru 15%; stretches Ru–O"}, {"frequency_cm-1": 621, "symmetry": "A1g", "kinetic_energy_and_motion": "O 91%; stretches Ru–O"}], "optical_modes_by_where_symmetry_allows_them": {"Raman": "2A1g + 2E1g + 4E2g", "infrared": "5A2u + 7E1u", "neither Raman nor infrared": "A1u + A2g + 3B1g + 2B1u + 5B2u + 6E2u"}}, "structure": {"cell": {"a": 5.748, "c": 9.539}, "sites": [["Ba", "2a", 0, 0, 0], ["Ba", "2c", "1/3", "2/3", 0.25], ["Ru", "4f", "1/3", "2/3", 0.6152], ["O", "6g", 0.5, 0, 0], ["O", "6h", 0.821, 0.642, 0.25]], "relaxed_in": "r²SCAN", "starting_structure": "a calculated one from the Materials Project"}, "ground_state": {"method": "r²SCAN", "program": "dft", "energy_above_hull_meV_per_atom": 0, "magnetic_order": "antiferromagnetic"}, "notes_on_the_results": {"notes": ["In r²SCAN the crystal has no gap, so any laser would be in resonance.", "A separate calculation of its harmonic spectrum, by frozen waves, found no imaginary mode at its own wavevectors.", "The remaining notes are on the crystal's structure and ground state.", "The Ru ions lie on a symmetry axis and, by a rough count from the net moment, may have their d level partly filled, and no run started from a Jahn–Teller distortion that alternates from ion to ion. So r²SCAN could have missed a gap that needs such a distortion, or an order of the orbitals or charges.", "The ground state leaves out spin–orbit coupling, which is strong on Ru, and can change or remove the moments, and with them the order and any gap."]}, "run_times": {"this_property": ["r²SCAN finite-difference Γ-point phonons with their ground state (20 atoms, 486 k-points, spin-polarised): 30 min on 16 vCPUs (AMD EPYC)."]}}